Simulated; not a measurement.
{"formula": "YZrB4", "space_group": "P6/mmm", "property": "orbital make-up of the electronic states", "method": {"name": "r²SCAN, with Löwdin's projections of the states", "program": "our DFT code", "known_error": "In our tests on 61 crystals, our DFT code and VASP agreed within 0.05 eV on a centre and 1 point on a share nine times in ten, but another choice of orbitals often changes a share by 10 to 60% of itself, and typically moves a centre by 0.1 eV, or by 0.3 for an early metal's d and 0.7 for a metal's p."}, "notes": ["Our DFT code projects the states on free atoms' orbitals, made orthogonal by Löwdin's method, and our own script averages over energy, so counts and shares are approximate.", "A shell's centre is the mean energy of the middle 80% of its filled states, over all its element's atoms, and its marks are the means around their 10% and 90% points. Its count includes its share of the bonds, so a formally empty shell has one too.", "Energies are from the Fermi level, and states are counted down to −17 eV. A shell may have gaps between its marks, so its centre is a mean and needn't be a level. Weight in a distant band can pull a mark far out, and the centre too.", "Densities of states are of both spins, and are converged to about 5%, except beside narrow peaks and in dips. Those at the Fermi level are averaged over about 0.1 eV, so beside a steep edge they take in its tail.", "The rest of the states lies in shells that aren't named, such as most elements' outer s, or in no orbital, as between the atoms. Most metals' empty p shells aren't projected on, so their neighbours' counts and shares take in part of that weight.", "The d shell of Y is wide enough to take in part of the neighbours' states, so its weight in the filled states and at the Fermi level can be too high."], "structure": {"cell": {"a": 3.22, "c": 7.444}, "sites": [["Y", "1a", 0, 0, 0], ["Zr", "1b", 0, 0, 0.5], ["B", "4h", "1/3", "2/3", 0.2649]], "relaxed_in": "r²SCAN", "starting_structure": "a calculated one, made by putting other elements into a structure from the Materials Project or the Crystallography Open Database and relaxing it with the learned potential PET-OMat"}, "values": {"filled_shells": {"Y 4d": {"electrons_per_atom": 2.1, "centre_eV": -2.65, "lower_mark_eV": -8.6, "upper_mark_eV": -0.3}, "Zr 4d": {"electrons_per_atom": 2.9, "centre_eV": -3.04, "lower_mark_eV": -8.2, "upper_mark_eV": -0.6}, "B 2p": {"electrons_per_atom": 2.5, "centre_eV": -3.56, "lower_mark_eV": -7.9, "upper_mark_eV": -1.3}}, "states_at_the_fermi_level_per_eV_per_atom": 0.23, "mean_states_per_eV_per_atom_in_ranges_from_the_fermi_level": {"−1.5 to 0 eV": 0.34, "−0.3 to 0 eV": 0.25, "0 to 0.3 eV": 0.21, "0 to 1.5 eV": 0.12}, "shares_at_the_fermi_level_percent": {"Y 4d": 39, "Zr 4d": 32, "B 2p": 25, "the rest": 4}, "states_at_the_fermi_level_per_eV_per_atom_of_its_element": {"Y 4d": 0.53, "Zr 4d": 0.43, "B 2p": 0.083}}, "ground_state": {"method": "r²SCAN", "program": "our DFT code", "energy_above_hull_meV_per_atom": 0, "magnetic_order": "none"}, "notes_on_the_results": {"notes": ["Within 1.5 eV of the Fermi level the density of states, per eV and atom and averaged over about 0.1 eV, is highest (0.54) at the lower end of that range. Within 1.5 eV of the Fermi level it is lowest (0.051) at +1.00 eV."]}, "run_times": {"this_property": ["Our DFT code, r²SCAN single point with density of states (6 atoms, 845 k-points, 4,761-point k-mesh for the density of states): 15 s on 4 vCPUs (AMD EPYC)."]}}